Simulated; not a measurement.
{"material": "amorphous SiO₂/largely crystalline HfO₂ with an oxide layer of 50% Mg and 50% Nb, at 10.9×10¹⁴ cations/cm²", "family": "thinner and thicker dipole layers between amorphous silica and largely crystalline hafnia", "design": {"dopant": "Mg", "codopant": "Nb", "share": 50, "cations": 12}, "added_cations_1e14_per_cm2": {"Mg": 5.44, "Nb": 5.44}, "method": "Learned potentials made this structure. NEP89 quenched the two films, and PET-MAD relaxed them, and then, with every mass set to 25 u, melted the middle of the stack at 5000 K, held it at 3200 K for 4.5 ps, cooled it to 1400 K in 9 ps and then to 100 K, and relaxed it. r²SCAN at 500 eV (PAW, Γ point, dipole correction) then relaxed it for up to 12 steps, towards 0.12 eV/Å. Atoms tagged 0 stayed where the potentials put them, and those tagged 2 moved as one body. The undoped stacks' and crystalline oxides' values were calculated beforehand in the DFT code, with the same PAW files. A threshold shift is the vacuum step of a blank, which is the same stack with a layer of HfO₂, less this stack's. The blank's layer has as many cations as this one. What HSE06 adds to the blank is taken from a blank with eight. No cell was tested for whether bonds still join the silica to the hafnia.", "check_against_measurements": "At this dose the method failed its check. With La, Al and Y, mean shifts from the blank were 0.37 V off, where predicting no shift gives 0.29, though the three came out in the measured order. From the stack with no layer, which wasn't the check's zero, they were 0.20 V off. The measured values were interpolated or scaled from other doses, and the other elements and quantities are unchecked at this one. Measured with Mg alone, in other stacks: −0.2 V (Ritzenthaler et al., ICICDT 2015) and −0.5 V (Sato et al., VLSI Symposium 2008), both at unknown doses. No measured shift was compared for Nb.", "limits": "There is no silicon channel, gate metal or fixed charge, and the layer was put at the interface by hand. The potentials have no explicit long-range electrostatics. PET-MAD's energies favour large dipoles more than r²SCAN's do, so it probably exaggerates differences between layers. The slab's free faces can set its gap. The melt's height is fixed by an assumed volume for each oxide, which the added thickness mostly repeats.", "note": "This is one small glass. Its step scatters from glass to glass by 0.6 to 1.2 V, depending on the layer, so only the mean of many is a prediction. A state's shares are as the DFT code divides it among the atoms, and another division would give other shares.", "zero_of_the_shifts": "The blank only adds HfO₂ to HfO₂, which should shift nothing, yet its vacuum step lies 0.41 ± 0.05 V from that of the stack with no layer, for an unknown cause. So the zero of these shifts is unsure by about that much, and those from the blank were mostly more negative than the measured ones. This layer's mean shift is negative from the blank and positive from the stack with no layer, so the calculation doesn't show which way it moves a threshold.", "threshold_shift_of_all_cells_V": {"mean": -0.16, "standard_error": 0.075, "cells": 128, "mean_from_the_stack_with_no_layer": 0.25}, "r2SCAN": {"vacuum_step_hafnia_less_silica_eV": -1.342, "slab_gap_eV": 3.5, "highest_filled_state_shares": {"Si": 0.02, "O": 0.95, "Hf": 0.01, "Nb": 0.01, "Mg": 0.01}, "lowest_empty_state_shares": {"Si": 0.0, "O": 0.33, "Hf": 0.06, "Nb": 0.61, "Mg": 0.0}, "threshold_shift_V": -0.481, "largest_force_left_eV_per_angstrom": 0.269, "dopants": {"Mg": {"effective_coordination_number": 4.56, "oxygen_bond_angstrom": 2.043, "share_of_its_oxygens_on_Si": 0.32, "share_of_its_oxygens_on_Hf": 0.55}, "Nb": {"effective_coordination_number": 4.9, "oxygen_bond_angstrom": 1.932, "share_of_its_oxygens_on_Si": 0.21, "share_of_its_oxygens_on_Hf": 0.59}}, "Si_O_Si_bridges": 42, "oxygens_on_one_Si": 12, "O_O_bonds": 0}, "structure_from_the_learned_potentials": {"cell_angstrom": [10.5, 10.5, 30.0], "elements": "Si Si Si O O O O O Si O O O O O O O O O Si O Si O O O Si O O O O O Si O Si O O Si Si O Si Si Si O O O Si O O O Si O O Si O Si Si O O O O O O O O Si O O O Si Si O Si Si Hf O O Hf Hf O Hf O O O O O O Hf O Hf O Hf Hf O O Hf Hf O O O O Hf O O Hf O O O O Hf Hf Hf O Hf O O O O O Hf O O O O O Hf O Hf Hf O Hf O O O Hf O Hf O O O O O Hf O O O Nb Mg O O O Mg O Nb Nb O O O O O O O Nb O O O Nb O O Nb Mg Mg O O Mg Mg O O O", "tags": "101000110010010110110100101010110101100011110110011011010001100101011000122122212221121222221212122211121121112211112121112121221111222221211121111111111111111111111111111111111", "positions_angstrom": [[4.607, 8.158, 11.381], [5.356, 6.507, 5.88], [5.494, 1.685, 9.237], [4.18, 5.397, 5.72], [1.628, 4.806, 5.648], [1.114, 8.47, 7.814], [4.921, 2.688, 10.374], [6.562, 4.766, 10.813], [8.049, 5.33, 6.092], [6.78, 2.412, 8.545], [8.033, 1.758, 14.675], [6.089, 2.103, 6.028], [2.906, 4.525, 7.944], [1.539, 2.546, 12.881], [0.042, 10.028, 6.016], [8.054, 3.414, 12.568], [4.907, 4.291, 12.639], [6.75, 5.894, 5.287], [2.884, 5.6, 9.162], [7.985, 9.338, 11.322], [1.043, 8.726, 6.222], [5.339, 7.906, 9.906], [2.514, 9.02, 5.663], [9.442, 9.755, 8.348], [0.111, 2.023, 9.429], [4.476, 9.098, 7.567], [3.19, 8.858, 10.996], [7.927, 3.803, 6.601], [1.569, 10.394, 12.557], [8.487, 1.21, 6.798], [0.407, 4.679, 10.358], [0.882, 1.21, 10.599], [0.017, 8.71, 8.972], [7.095, 6.98, 13.142], [3.513, 2.834, 6.007], [0.785, 1.259, 12.208], [8.249, 1.905, 13.041], [0.571, 7.324, 5.562], [4.574, 1.642, 6.38], [4.758, 7.742, 8.4], [5.073, 4.218, 10.986], [9.093, 2.186, 9.822], [6.083, 0.366, 9.975], [5.485, 9.375, 12.045], [0.358, 5.767, 6.001], [0.918, 3.441, 9.488], [0.671, 9.026, 10.418], [5.62, 6.753, 7.463], [9.351, 6.058, 8.527], [1.483, 5.83, 9.993], [9.349, 5.001, 9.771], [4.083, 9.208, 5.986], [3.933, 5.087, 10.262], [0.328, 7.584, 13.729], [9.804, 0.37, 7.22], [9.585, 7.434, 9.282], [4.896, 7.964, 5.261], [0.142, 5.61, 7.622], [4.504, 1.344, 7.984], [7.02, 1.01, 12.405], [0.102, 4.405, 11.91], [0.369, 1.413, 7.924], [4.37, 0.25, 5.562], [0.955, 4.026, 13.268], [9.456, 5.36, 5.266], [9.902, 8.943, 13.932], [3.315, 7.041, 8.567], [1.742, 9.058, 11.645], [6.638, 10.294, 11.381], [8.207, 6.273, 7.413], [3.06, 4.377, 6.32], [7.349, 2.369, 7.009], [6.972, 5.141, 16.954], [9.881, 5.151, 24.682], [6.385, 7.958, 24.738], [8.222, 10.024, 20.6], [1.135, 9.109, 24.307], [9.883, 10.401, 24.684], [8.132, 3.859, 24.312], [6.206, 3.895, 20.617], [1.133, 7.639, 22.916], [1.132, 5.115, 22.724], [2.882, 5.152, 24.678], [7.927, 8.744, 18.781], [5.354, 9.293, 15.782], [2.883, 1.276, 23.208], [1.195, 5.316, 18.241], [8.135, 9.108, 24.311], [6.38, 2.709, 24.739], [6.382, 1.272, 23.213], [1.133, 3.859, 24.306], [8.131, 2.388, 22.925], [0.941, 3.175, 20.013], [2.884, 6.526, 23.208], [8.028, 5.136, 20.559], [4.642, 10.365, 22.726], [8.098, 7.623, 15.853], [2.884, 7.962, 24.734], [4.638, 5.116, 22.726], [4.634, 3.859, 24.309], [2.864, 1.837, 17.445], [1.157, 0.651, 19.071], [1.156, 9.935, 20.718], [8.134, 7.638, 22.922], [8.909, 4.625, 16.604], [6.334, 3.472, 17.748], [8.132, 5.112, 22.728], [6.183, 7.53, 15.005], [0.146, 5.654, 16.602], [2.737, 2.185, 19.409], [4.636, 7.64, 22.92], [9.881, 1.273, 23.211], [9.684, 6.85, 12.773], [3.386, 3.982, 19.778], [7.478, 6.054, 18.818], [6.399, 5.386, 15.01], [8.132, 10.363, 22.729], [6.591, 2.344, 19.422], [6.382, 5.149, 24.685], [6.423, 1.018, 21.095], [4.124, 6.971, 15.086], [2.931, 9.09, 20.541], [1.132, 10.365, 22.724], [9.922, 2.012, 19.228], [9.886, 7.961, 24.734], [4.64, 10.163, 20.557], [4.637, 9.109, 24.309], [1.131, 2.388, 22.917], [1.236, 5.164, 20.238], [2.785, 6.155, 21.11], [6.356, 8.949, 20.724], [9.917, 5.85, 20.864], [6.384, 6.523, 23.212], [4.634, 2.39, 22.919], [9.882, 6.524, 23.21], [6.384, 10.399, 24.687], [2.884, 10.402, 24.677], [6.409, 6.427, 21.06], [2.881, 2.712, 24.732], [2.746, 9.64, 17.051], [4.602, 5.253, 20.648], [2.931, 1.089, 21.088], [9.884, 2.711, 24.736], [9.946, 8.966, 20.57], [1.39, 0.454, 16.834], [8.049, 3.594, 10.506], [1.793, 1.163, 15.249], [9.877, 0.987, 21.068], [5.03, 9.143, 18.602], [4.07, 8.085, 16.909], [1.575, 7.882, 12.758], [6.177, 7.641, 19.203], [6.636, 0.266, 15.313], [4.454, 6.943, 12.408], [3.683, 4.174, 15.12], [5.182, 1.356, 15.815], [9.729, 1.304, 12.724], [10.341, 9.798, 16.737], [7.234, 9.32, 14.093], [0.228, 4.032, 14.719], [8.396, 8.302, 12.87], [2.116, 5.181, 13.223], [0.718, 6.861, 15.107], [5.914, 7.024, 17.088], [8.929, 8.635, 17.164], [10.002, 7.215, 17.637], [4.626, 6.603, 19.192], [3.844, 5.488, 13.89], [3.437, 2.334, 15.582], [6.892, 4.967, 12.969], [8.547, 3.446, 19.633], [4.741, 1.263, 19.15], [4.441, 0.253, 17.382], [9.468, 2.829, 15.726], [7.662, 10.415, 16.708], [10.368, 2.004, 17.264], [8.131, 0.949, 19.128]]}, "structure_after_r2SCAN": {"cell_angstrom": [10.5, 10.5, 30.0], "elements": "Si Si Si O O O O O Si O O O O O O O O O Si O Si O O O Si O O O O O Si O Si O O Si Si O Si Si Si O O O Si O O O Si O O Si O Si Si O O O O O O O O Si O O O Si Si O Si Si Hf O O Hf Hf O Hf O O O O O O Hf O Hf O Hf Hf O O Hf Hf O O O O Hf O O Hf O O O O Hf Hf Hf O Hf O O O O O Hf O O O O O Hf O Hf Hf O Hf O O O Hf O Hf O O O O O Hf O O O Nb Mg O O O Mg O Nb Nb O O O O O O O Nb O O O Nb O O Nb Mg Mg O O Mg Mg O O O", "tags": "101000110010010110110100101010110101100011110110011011010001100101011000122122212221121222221212122211121121112211112121112121221111222221211121111111111111111111111111111111111", "positions_angstrom": [[4.696, 8.25, 11.34], [5.356, 6.507, 5.88], [5.534, 1.571, 9.188], [4.18, 5.397, 5.72], [1.628, 4.806, 5.648], [1.114, 8.47, 7.814], [4.889, 2.477, 10.361], [6.494, 4.577, 10.633], [8.049, 5.33, 6.092], [6.78, 2.412, 8.545], [7.956, 1.565, 14.314], [6.089, 2.103, 6.028], [2.906, 4.525, 7.944], [1.843, 2.397, 12.904], [0.042, 10.028, 6.016], [8.184, 3.367, 12.365], [4.904, 4.093, 12.525], [6.75, 5.894, 5.287], [2.883, 5.597, 9.158], [7.995, 9.106, 11.138], [1.043, 8.726, 6.222], [5.4, 7.828, 9.895], [2.514, 9.02, 5.663], [9.442, 9.755, 8.348], [0.178, 2.01, 9.42], [4.476, 9.098, 7.567], [3.22, 8.686, 10.834], [7.927, 3.803, 6.601], [1.786, 10.308, 12.417], [8.487, 1.21, 6.798], [0.421, 4.649, 10.295], [1.077, 1.277, 10.554], [0.017, 8.71, 8.972], [7.153, 6.747, 12.666], [3.513, 2.834, 6.007], [0.991, 1.177, 12.157], [8.382, 1.829, 12.732], [0.571, 7.324, 5.562], [4.574, 1.642, 6.38], [4.758, 7.742, 8.4], [5.015, 4.036, 10.886], [9.166, 2.064, 9.859], [6.256, 0.203, 9.632], [5.412, 9.652, 11.756], [0.358, 5.767, 6.001], [0.899, 3.461, 9.35], [0.676, 9.054, 10.395], [5.62, 6.753, 7.463], [9.351, 6.058, 8.527], [1.475, 5.83, 9.976], [9.345, 4.978, 9.764], [4.083, 9.208, 5.986], [3.888, 4.993, 10.262], [0.39, 7.448, 13.518], [9.804, 0.37, 7.22], [9.599, 7.425, 9.285], [4.896, 7.964, 5.261], [0.142, 5.61, 7.622], [4.504, 1.344, 7.984], [7.271, 1.006, 11.894], [0.28, 4.196, 11.824], [0.369, 1.413, 7.924], [4.37, 0.25, 5.562], [1.167, 3.893, 13.144], [9.456, 5.36, 5.266], [10.004, 8.83, 13.656], [3.315, 7.041, 8.567], [1.816, 8.949, 11.541], [6.783, 10.192, 11.081], [8.207, 6.273, 7.413], [3.06, 4.377, 6.32], [7.349, 2.369, 7.009], [6.923, 4.869, 16.498], [9.745, 4.753, 24.138], [6.248, 7.56, 24.193], [8.097, 9.656, 20.08], [0.998, 8.711, 23.762], [9.747, 10.003, 24.139], [7.996, 3.461, 23.767], [6.053, 3.524, 20.068], [0.997, 7.241, 22.372], [0.995, 4.717, 22.18], [2.746, 4.754, 24.134], [7.762, 8.396, 18.346], [5.137, 9.096, 15.293], [2.747, 0.878, 22.664], [1.033, 5.126, 17.807], [7.999, 8.71, 23.767], [6.244, 2.311, 24.194], [6.246, 0.874, 22.669], [0.996, 3.461, 23.762], [7.994, 1.99, 22.38], [0.822, 2.811, 19.452], [2.748, 6.127, 22.664], [7.887, 4.71, 20.058], [4.505, 9.967, 22.181], [8.005, 7.539, 14.896], [2.748, 7.564, 24.189], [4.502, 4.718, 22.182], [4.497, 3.461, 23.764], [2.673, 1.334, 16.888], [1.02, 0.265, 18.58], [1.02, 9.528, 20.192], [7.997, 7.24, 22.378], [8.756, 4.271, 16.035], [6.246, 3.194, 17.235], [7.996, 4.714, 22.184], [5.887, 7.455, 14.417], [0.022, 5.345, 16.145], [2.614, 1.803, 18.829], [4.499, 7.242, 22.376], [9.744, 0.875, 22.667], [9.769, 6.66, 12.605], [3.256, 3.613, 19.181], [7.364, 5.65, 18.374], [6.113, 5.193, 14.587], [7.996, 9.965, 22.184], [6.444, 1.974, 18.865], [6.246, 4.751, 24.141], [6.267, 0.658, 20.554], [3.989, 6.564, 15.125], [2.804, 8.712, 20.021], [0.995, 9.966, 22.18], [9.785, 1.63, 18.733], [9.75, 7.563, 24.19], [4.502, 9.807, 20.016], [4.5, 8.711, 23.765], [0.994, 1.99, 22.373], [1.093, 4.781, 19.759], [2.676, 5.785, 20.559], [6.225, 8.584, 20.272], [9.772, 5.456, 20.378], [6.248, 6.125, 22.668], [4.497, 1.992, 22.374], [9.746, 6.126, 22.666], [6.247, 10.001, 24.143], [2.748, 10.004, 24.132], [6.24, 6.066, 20.51], [2.745, 2.313, 24.188], [2.542, 9.137, 16.668], [4.451, 4.904, 20.033], [2.82, 0.729, 20.532], [9.747, 2.313, 24.191], [9.812, 8.568, 20.069], [1.183, -0.078, 16.439], [8.014, 3.477, 10.282], [1.445, 0.591, 14.815], [9.753, 0.589, 20.55], [4.889, 8.774, 18.164], [3.897, 7.559, 16.832], [1.671, 7.744, 12.603], [6.139, 7.303, 18.749], [6.477, 0.137, 14.828], [4.712, 7.292, 12.646], [3.539, 3.706, 15.202], [4.914, 1.094, 15.199], [9.942, 1.33, 12.674], [10.058, 9.337, 16.51], [7.041, 9.296, 13.597], [0.36, 3.823, 14.553], [8.415, 8.078, 12.734], [2.331, 5.004, 13.156], [0.731, 6.696, 14.897], [6.237, 6.975, 16.624], [8.544, 8.292, 16.561], [9.411, 6.739, 17.019], [4.555, 6.187, 18.462], [3.997, 4.992, 14.086], [3.039, 1.827, 14.949], [6.905, 4.806, 12.678], [8.424, 3.07, 19.11], [4.616, 0.897, 18.565], [4.263, -0.177, 16.769], [9.462, 2.51, 15.303], [7.38, 10.125, 16.277], [10.241, 1.603, 16.805], [7.992, 0.586, 18.624]]}, "run_times": ["melt and quench of 2 cells with the learned potential PET-MAD, 64 runs (177 atoms): 2,523 to 6,088 s each on 4 vCPUs (AMD EPYC, Intel Xeon).", "r²SCAN relaxation, 128 runs (177 atoms): 108 to 919 s each on 16 vCPUs (AMD EPYC, Intel Xeon).", "HSE06 single point, 4 runs (177 atoms): 481 to 632 s each on 16 vCPUs (AMD EPYC)."]}